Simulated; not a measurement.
{"formula": "BaCaZnP2", "space_group": "Cmc2_1", "property": "point defect", "of": {"defect": "Pr on Ca's site"}, "method": {"name": "r²SCAN+rVV10 supercell at one k-point, searched from several starting structures in PBEsol, corrected for its size, and set against HSE06's band edges, with the 4f electrons of Pr held in the core, as many as Pr³⁺ has", "program": "VASP 6.6.1, with our DFT code for the band edges and the permittivity, and pydefect 0.10.1 for the correction", "known_error": "This sort of defect wasn't checked systematically, but donors' levels deeper than 0.1 eV were 0.4 eV from measured ones on average, and anion vacancies' 0.6 eV; any level at which the 4f shell of Pr gains or loses an electron is missing, and so is any charge that needs one; formation energies were 0.5 eV off for Schottky and Frenkel pairs, nearly all in halides, and a like calculation of neutral oxygen vacancies was 0.8 eV off."}, "notes": ["Charges from +1 to −1 were calculated, in a supercell of 50 atoms whose images lie 10.9 Å apart. There, at one mean-value k-point, away from Γ, VASP relaxed ten defect structures with PBEsol, and then, with r²SCAN+rVV10, the best at each charge that the defect held. A relaxation stops, often at its first step in the second functional, once it is predicted to gain under 4 meV more in the first or 8 meV in the second, and that gain is counted. One that runs out of steps may have up to 50 meV left. The size correction (after Kumagai and Oba) uses a static permittivity of 15.6 to 18.4 by axis.", "Only the nearest neighbours are listed, so longer bonds may be left out."], "caution": "Some of these results are doubtful; see the notes after them.", "structure": {"cell": {"a": 4.205, "b": 16.826, "c": 6.932}, "sites": [["Ba", "4a", 0, 0.2021, 0], ["Ca", "4a", 0, 0.0251, 0.2988], ["Zn", "4a", 0, 0.4114, 0.1404], ["P", "4a", 0, 0.1563, 0.5543], ["P", "4a", 0, 0.446, 0.5078]], "relaxed_in": "r²SCAN+rVV10", "starting_structure": "a calculated one from the Open Quantum Materials Database"}, "values": {"host_band_gap_eV": 1.19, "stable_charges": [1, 0], "transition_levels": [{"charges": "+1/0", "above_valence_band_eV": 1.18, "below_conduction_band_eV": 0.02, "kind": "shallow donor"}], "formation_energy_with_fermi_level_at_valence_band_top_eV": {"+1": -0.41, "0": 0.77}, "formation_energy_with_fermi_level_in_mid_gap_eV": 0.19, "growth_for_these_energies": {"favours_the_defect": "most", "chemical_potentials_from_elements_at_0_K_eV": {"Pr": -2.25, "Ca": -1.71}, "in_equilibrium_with": ["solid Ba₂ZnP₂ (structure by analogy)", "solid BaZn₁₃ from the Materials Project", "solid PrP from the Materials Project", "solid BaZn₂P₂ (structure by analogy)"]}}, "ground_state": {"method": "r²SCAN+rVV10", "program": "our DFT code", "energy_above_hull_meV_per_atom": 0, "magnetic_order": "none"}, "notes_on_the_results": {"notes": ["Aligned by the mean electrostatic potential, HSE06's valence-band top lies 0.23 eV below r²SCAN+rVV10's, and its conduction-band bottom 0.15 eV above r²SCAN+rVV10's, whose gap is 0.82 eV with the supercell's settings. Unless it is said below, a deep level stays put while those edges move, so its depth changes by that edge's shift.", "The level (+1/0) is shallow: no deeper state of its electron was found by a search that began in PBEsol, and a hydrogen-like model with a calculated band mass of 0.34 free-electron masses binds it by roughly 0.016 eV.", "At a charge of +1, it has 5 P at 2.82 to 2.97 Å and 4 Zn at 3.12 to 3.38 Å, where Ca had 5 P at 2.83 to 2.95 Å and 4 Zn at 3.05 to 3.34 Å.", "The 4f electrons of Pr are held in the core, so any band edge, level or trapping that they would bring is left out. At a charge of −1 the extra electrons spread widely from each of the search's usual starting structures that settled in PBEsol, whose conduction band lies too low. So four distorted starting structures were relaxed again at a k-point where that band lies 0.26 eV higher. None gave a settled structure with those electrons localised in the gap. A DX centre isn't ruled out.", "With the Fermi level less than 0.41 eV above the valence-band top its energy is below zero, so it would form until it had pushed the Fermi level back.", "The remaining notes are on the crystal's structure and ground state.", "At its size, the gap in r²SCAN+rVV10 is typically 20 to 40% too narrow, by our tests, and can be under half the real one."]}, "run_times": {"this_property": ["Our DFT code, r²SCAN single point, 2 runs (10 atoms): 11 s (48 k-points) and 21 s (162 k-points) on 4 vCPUs (AMD EPYC).", "Our DFT code, r²SCAN single point with band energies (10 atoms, 135 k-points, bands at 99 k-points): 15 s on 16 vCPUs (AMD EPYC).", "Our DFT code, r²SCAN single point with band energies (10 atoms, 135 k-points, bands at 8 k-points): 18 s on 4 vCPUs (AMD EPYC).", "Our DFT code, HSE06 single point (10 atoms, 80 k-points): 99 s on 16 vCPUs (AMD EPYC).", "Our DFT code, r²SCAN single point with band energies (10 atoms, 135 k-points, bands at 4 k-points): 17 s on 4 vCPUs (AMD EPYC).", "Our DFT code, r²SCAN DFPT Γ-point phonons, permittivity and Born charges with their ground state (10 atoms, 135 k-points, further k-points of its own for the field's response): 72 s on 16 vCPUs (AMD EPYC).", "pydefect, finite-size charge corrections, 9 runs: 1 to 3 s each on 4 vCPUs, summing to 15 s.", "Its runs, timed or not, include those on the perfect crystal, and any on an element, but not those behind its hull of competing phases."]}}